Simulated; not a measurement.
{"formula": "RbNaScF5", "space_group": "C2/c", "property": "effective masses", "method": {"name": "r²SCAN without spin–orbit coupling or phonons, as the bare bands' conductivity masses, averaged over each edge's carriers at 300 K", "program": "The DFT code and BoltzTraP2 26.3.1"}, "notes": ["A carrier's mass is the harmonic mean over directions.", "The distance to the next band is the least at one k-point, among the states within 0.1 eV of the edge.", "A density-of-states mass gives the effective density of states at 300 K, and can lie under the conductivity mass where a band isn't parabolic.", "Values are capped at 50 mₑ. A heavier mass is only rough, and the interpolation's noise can make it far too light.", "Coordinates of k are in the reciprocal axes of the conventional cell.", "The remaining notes are on the crystal's structure and ground state.", "The gap of a halide in r²SCAN is typically 25 to 35% too narrow, by our tests."], "caution": "Some of these results are doubtful; see the notes after them.", "structure": {"cell": {"a": 7.056, "b": 10.36, "c": 7.885, "beta": 108.12}, "sites": [["Rb", "4e", 0, 0.334, 0.25], ["Na", "4e", 0, 0.681, 0.25], ["Sc", "4a", 0, 0, 0], ["F", "4e", 0, 0.0535, 0.25], ["F", "8f", 0.086, 0.1806, 0.5797], ["F", "8f", 0.2128, 0.4464, 0.9369]], "relaxed_in": "r²SCAN", "starting_structure": "a calculated one from the Alexandria database"}, "values": {"electron_mass_mₑ": 3.5, "electron_masses_by_direction_mₑ": {"at 2° from c": 1.6, "at 2° from the normal to the bc plane": 8.7, "along b": 9.3}, "electron_density_of_states_mass_mₑ": 2.7, "effective_density_of_conduction_states_at_300_K_per_cm3": 1.1e+20, "conduction_bottom_at": "Γ", "distance_to_the_next_conduction_band_eV": 0.02, "hole_mass_mₑ": 21, "hole_masses_by_direction_mₑ": {"along b": 12, "at 2° from a": 17, "at 2° from the normal to the ab plane": "over 50"}, "hole_density_of_states_mass_mₑ": 22, "effective_density_of_valence_states_at_300_K_per_cm3": 2.6e+21, "valence_top_at": "zone-boundary point k = (0.5, 0.5, 0)", "distance_to_the_next_valence_band_eV": 0.0}, "ground_state": {"method": "r²SCAN", "program": "dft", "energy_above_hull_meV_per_atom": 48, "magnetic_order": "none"}, "notes_on_the_results": {"notes": ["Holes, whose edge lies at the zone-boundary point k = (0.5, 0.5, 0): 12.2 mₑ along b, 17.3 at 2° from a and 300 at 2° from the normal to the ab plane, with a harmonic mean of 21.0. Their density-of-states mass, with all bands and valleys, is 21.9 mₑ. At the edge's own wavevector, the next band lies 0.13 eV lower. Among the states within 0.1 eV of the edge, that vertical distance falls to zero."], "on_the_method": {"known_error": "We have no test on bands as narrow as its electrons' and holes', whose masses depend strongly on the functional, and whose real carriers often hop as small polarons."}}, "run_times": {"this_property": ["r²SCAN single point with band energies, 5 runs (16 atoms, 45 k-points): from 9 s (bands at 63 k-points) to 25 s (bands at 320 k-points) on 16 vCPUs (Intel Xeon), summing to 97 s.", "r²SCAN single point with band energies, 2 runs (16 atoms, 45 k-points): 19 s (bands at 1 k-point) and 25 s (bands at 24 k-points) on 4 vCPUs (Intel Xeon).", "BoltzTraP2, band interpolation and Boltzmann transport (16 atoms, 16 bands, 496 irreducible k-points): 41 s on 4 vCPUs (AMD EPYC).", "Together these used 32 vCPU-minutes."]}}